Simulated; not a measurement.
{"formula": "La6BiAs2S3", "space_group": "C2/m", "property": "electric field gradients and quadrupole couplings", "method": {"name": "r²SCAN+rVV10", "program": "dft", "known_error": "In our tests on 74 crystals, 83 quadrupole couplings of various elements lay typically 10% from the measured ones, and within 25% four times in five, though small ones can be far off."}, "notes": ["The gradients are for atoms at rest. Vzz is the tensor's principal value of largest size. A coupling is the size of eQVzz/h, for the isotope's tabulated quadrupole moment Q (Stone, IAEA, INDC(NDS)-0833, 2021, and for Bi arXiv:2503.19488). A site's number counts its element's sites in the structure's order. The gradients are calculated with harder PAW data than usual, which can change the gradients at elements other than Bi by about a tenth.", "Spin–orbit coupling is left out, which can move the gradients at and beside Bi. In our tests it moved some heavy elements' by next to nothing, and Bi's in Bi₂Se₃ by over half."], "caution": "Some of these results are doubtful; see the notes after them.", "values": {"sites": {"La1": {"Vzz_1e21_V_per_m2": 1.12, "asymmetry": 0.32, "isotope": "139La", "quadrupole_coupling_size_MHz": 5.55, "highest_NQR_line_MHz": 1.18}, "La2": {"Vzz_1e21_V_per_m2": -2.0, "asymmetry": 0.57, "isotope": "139La", "quadrupole_coupling_size_MHz": 9.96, "highest_NQR_line_MHz": 2.06}, "La3": {"Vzz_1e21_V_per_m2": 1.97, "asymmetry": 0.8, "isotope": "139La", "quadrupole_coupling_size_MHz": 9.8, "highest_NQR_line_MHz": 1.96}, "Bi": {"Vzz_1e21_V_per_m2": -3.51, "asymmetry": 0.57, "Vzz_axis": "at 41° to its shortest bond (to La)", "isotope": "209Bi", "quadrupole_coupling_size_MHz": 35.8, "highest_NQR_line_MHz": 5.8}, "As": {"Vzz_1e21_V_per_m2": 1.34, "asymmetry": 0.17, "isotope": "75As", "quadrupole_coupling_size_MHz": 10.1, "highest_NQR_line_MHz": 5.08}, "S1": {"Vzz_1e21_V_per_m2": 1.35, "asymmetry": 0.75, "isotope": "33S", "quadrupole_coupling_size_MHz": 2.26, "highest_NQR_line_MHz": 1.23}, "S2": {"Vzz_1e21_V_per_m2": -1.2, "asymmetry": 0.17, "isotope": "33S", "quadrupole_coupling_size_MHz": 2.02, "highest_NQR_line_MHz": 1.01}}}, "structure": {"cell": {"a": 18.75, "b": 4.323, "c": 8.622, "beta": 102.53}, "sites": [["La", "4i", 0.1668, 0, 0.5838], ["La", "4i", 0.1735, 0, 0.0878], ["La", "4i", 0.4996, 0, 0.7305], ["Bi", "2a", 0, 0, 0], ["As", "4i", 0.3325, 0, 0.6657], ["S", "2c", 0, 0, 0.5], ["S", "4i", 0.3348, 0, 0.1677]], "relaxed_in": "r²SCAN+rVV10", "starting_structure": "a calculated one from the Alexandria database"}, "ground_state": {"method": "r²SCAN+rVV10", "program": "dft", "energy_above_hull_meV_per_atom": 41, "magnetic_order": "none"}, "notes_on_the_results": {"notes": ["At Bi, a coarser mesh of k-points changes the gradient by 9%.", "By Löwdin's projections, Bi's p orbital along the axis of Vzz holds 1.26 electrons, and the two across it 1.26 each on average. These counts move charge from anions to cations, so they compare only between sites with like neighbours, and to about 0.03 electron. In our tests an imbalance of under 0.2 electron followed the gradient poorly.", "At La1, La2, La3, As, S1 and S2, a coarser mesh of k-points may change the gradient by up to a quarter, or by 0.04 × 10²¹ V/m² where it is small.", "Where the asymmetry is near 1, Vzz's sign and axis say little."]}, "run_times": {"this_property": ["r²SCAN+rVV10 single point with electric field gradients, 2 runs (12 atoms, 800 eV cutoff): 47 s (288 k-points) and 81 s (648 k-points) on 16 vCPUs (AMD EPYC).", "r²SCAN+rVV10 single point (12 atoms, 288 k-points): 25 s on 16 vCPUs (AMD EPYC).", "Together these used 41 vCPU-minutes."]}}